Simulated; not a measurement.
{"formula": "Y2ScN3", "space_group": "Immm", "property": "refractive index and optical absorption", "method": {"name": "r²SCAN by independent particles, moved to HSE06's gap, without excitons, local fields, phonons or spin–orbit coupling", "program": "dft", "known_error": "In our tests on 54 crystals with direct gaps over 1.2 eV, it missed the refractive index measured below the gap by 3% on average, while Abbe numbers were about a quarter too high, and absorption near the edge was often only half the measured."}, "notes": ["The onsets share the error of HSE06's gap. In our tests on 150 semiconductors to which it gave 1 to 4 eV, HSE06 missed the measured gap by 0.3 eV on average, and was up to about 1 eV too narrow in ionic ones.", "Coordinates of k are in the reciprocal axes of the conventional cell."], "caution": "The crystal's structure or ground state is in some doubt; see the notes after the results.", "values": {"refractive_index_at_long_wavelengths": 2.91, "electronic_permittivity": 8.48, "refractive_index_at_589_nm": 3.17, "refractive_index_at_589_nm_by_polarisation": {"along a": 3.13, "along b": 3.22, "along c": 3.16}, "birefringence_at_long_wavelengths": 0.028, "birefringence_at_589_nm": 0.098, "abbe_number": null, "onset_of_direct_absorption_at_1_per_μm_eV": 1.56, "onset_above_band_gap_eV": 0.53, "onset_of_direct_absorption_at_10_per_μm_eV": 1.75, "direct_absorption_at_589_nm_per_μm": 18, "efficiency_of_an_ideal_solar_cell_0.5_μm_thick_by_direct_absorption_percent": 17.8}, "structure": {"cell": {"a": 3.366, "b": 4.789, "c": 10.121}, "sites": [["Y", "4i", 0, 0, 0.3346], ["Sc", "2a", 0, 0, 0], ["N", "2d", 0.5, 0, 0.5], ["N", "4j", 0.5, 0, 0.1577]], "relaxed_in": "r²SCAN", "starting_structure": "a calculated one from the Alexandria database"}, "ground_state": {"method": "r²SCAN", "program": "dft", "energy_above_hull_meV_per_atom": 59, "magnetic_order": "none"}, "notes_on_the_results": {"notes": ["Every transition is moved up by 0.62 eV, which makes the least direct gap 1.55 eV, as in HSE06. The band gap in HSE06 is 1.03 eV, and without phonons nothing is absorbed between the two.", "The transition across r²SCAN's least direct gap, at the zone-boundary point k = (0.5, 0, 0.5), is allowed: its Kane energy 2|p|²/m is 1.51 eV, as a mean over polarisations (2.4 along a, 0.00 along b and 2.2 along c). Another strong transition lies only 0.11 eV higher, and isn't counted.", "Some polarisation reaches 1 per μm at 1.55 eV, and at 1.65 eV all of them do, a spread of 0.10 eV. By axis, it is first reached at 1.55 eV along a, 1.65 eV along b and 1.55 eV along c.", "Up to 9 eV, the mean ε₂, smoothed, has peaks of 5.7 at 3.8 eV and 7.2 at 7.5 eV.", "Light of 589 nm lies above the direct gap, so the index there is the real part of a complex one, which we haven't tested and which can change fast with the wavelength. The mean index doesn't rise from 656 nm to 486, where it is 3.41 and 2.96, so it has no Abbe number.", "Sunlight (AM1.5G) offers 46.5 mA/cm² above the band gap of 1.03 eV, of which a film 500 nm thick on a mirror, with no reflection at its front, absorbs 26.7 by direct transitions. With only the radiative loss of a perfect absorber with that gap, a film's efficiency would be 17.8%. With so indirect a gap a real film also absorbs with a phonon's help, as silicon does, and could be far more efficient.", "The remaining notes are on the crystal's structure and ground state.", "In r²SCAN, a gap as narrow as this crystal's is often half the real one, or less."]}, "run_times": {"this_property": ["HSE06 single point with band energies (6 atoms, 243 k-points, bands at 6 k-points): 10 s on 16 vCPUs (AMD EPYC).", "r²SCAN single point with independent-particle optics, 2 runs (6 atoms, 432 k-points): 8 s (1 k-point for the optics, 24 empty bands) and 68 s (34 empty bands) on 4 vCPUs (AMD EPYC).", "Together these used 7.7 vCPU-minutes."]}}